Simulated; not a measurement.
{"formula": "RbY5Po8", "space_group": "C2/m", "property": "Bader charges", "method": {"name": "r²SCAN+rVV10, with Bader's analysis of the density", "program": "our DFT code", "known_error": "In our tests on over 100 crystals, our DFT code's and VASP's mean charges of an element differed by 0.01 e in the median, and by about 0.3 e at most, in perchlorates, where our DFT code's match a calculation with all the electrons."}, "notes": ["Sites are numbered by element in the order of the structure's list, and are given only where an element's atoms differ by 0.05 e or more.", "A Bader charge is not an oxidation state: in a salt it's usually smaller, and in an alloy it also counts how the atoms share the space.", "Our own script averages the atoms' charges, and gives any maximum of the density on a bond between two like atoms of a non-metal or metalloid to those atoms.", "The values leave out spin–orbit coupling.", "The remaining notes are on the crystal's structure and ground state.", "Nearly all the compounds of Po from which the hull is built are copies of like elements' compounds, so a missing competing phase is likelier than usual.", "The ground state's two gaps alone don't show whether spin–orbit coupling has inverted the bands.", "Without spin–orbit coupling, the gap in r²SCAN+rVV10 of a compound of Pb, Bi or Po can be far wider than the real one, as it is in PbTe and Bi₂Te₃.", "With spin–orbit coupling a gap in r²SCAN+rVV10 is usually too narrow, unless the bands are inverted, so it needn't be nearer the real one than the gap without."], "values": {"mean_charges_e": {"Rb": 0.84, "Y": 1.78, "Po": -1.22}, "charges_of_unlike_sites_e": {"Po1": -1.22, "Po2": -1.26, "Po3": -1.19, "Po4": -1.21}, "mean_basin_volumes_Å3": {"Rb": 35.4, "Y": 17.2, "Po": 52.3}}, "structure": {"cell": {"a": 22.917, "b": 4.461, "c": 10.882, "beta": 103.86}, "sites": [["Rb", "2a", 0, 0, 0], ["Y", "2d", 0, 0.5, 0.5], ["Y", "4i", 0.1542, 0, 0.47], ["Y", "4i", 0.2045, 0, 0.8473], ["Po", "4i", 0.0743, 0, 0.6692], ["Po", "4i", 0.2648, 0, 0.344], ["Po", "4i", 0.3379, 0, -0.0043], ["Po", "4i", 0.4178, 0, 0.6972]], "relaxed_in": "r²SCAN+rVV10", "starting_structure": "a guess, made by putting other elements into another crystal's structure, with its cell estimated from like compounds, by learned potentials and a fit to DFT's volumes"}, "ground_state": {"method": "r²SCAN+rVV10", "program": "our DFT code", "energy_above_hull_meV_per_atom": 18, "magnetic_order": "none"}, "run_times": {"this_property": ["Our DFT code, r²SCAN+rVV10 single point with Bader charges (14 atoms, 96 k-points): 27 s on 16 vCPUs (Intel Xeon)."]}}